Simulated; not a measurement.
{"formula": "Rb3Mn2Cl4F3", "space_group": "Imm2", "property": "altermagnetism and spin splitting", "method": {"name": "r²SCAN+U (U = 1.7 eV on Mn)", "program": "dft", "known_error": "Its classing of a given order agreed with a second analysis for all 137 antiferromagnets in our tests, so it is as sure as the calculated order and structure."}, "notes": ["The remaining notes are on the crystal's structure and ground state.", "In our tests on five chlorides and bromides, the gap in r²SCAN with a U was up to 1.5 eV too narrow. We have tested no fluoride, whose gap may be several eV too narrow.", "r²SCAN+U can choose the wrong magnetic order, or give one to a crystal that really has none."], "structure": {"cell": {"a": 4.232, "b": 25.588, "c": 5.158}, "sites": [["Rb", "2a", 0, 0, 0], ["Rb", "4d", 0, 0.1844, 0.0857], ["Mn", "4d", 0, 0.4168, 0.0824], ["Cl", "4d", 0, 0.3138, 0.0874], ["Cl", "4d", 0, 0.4107, 0.5914], ["F", "2b", 0, 0.5, 0.1077], ["F", "4d", 0, 0.0814, 0.597]], "relaxed_in": "r²SCAN+U (U = 1.7 eV on Mn)", "starting_structure": "a calculated one from the Alexandria database"}, "values": {"is_altermagnet": false, "largest_spin_moment_within_a_sphere_μB": 4.22, "best_other_order_less_best_altermagnet_meV_per_magnetic_atom": -18}, "ground_state": {"method": "r²SCAN+U", "program": "dft", "energy_above_hull_meV_per_atom": 34, "magnetic_order": "antiferromagnetic"}, "notes_on_the_results": {"notes": ["In the calculated order, spins are opposed in all of the Mn–Mn pairs at 4.23 Å and in all at 4.26 Å. The real crystal's pattern can be another.", "It isn't an altermagnet, since a translation takes one spin's atoms to the other's, which makes the two spins' bands the same at every k-point. Of the orders that were searched, the best altermagnet lies 18 meV per Mn higher. That compares the best order of each sort on the structure and k-points of the search's rougher runs, and so leaves out what each gains by relaxing."]}}